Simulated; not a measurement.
{"formula": "FeCl2", "space_group": "R-3m", "property": "relaxed structure and ground state", "method": {"name": "revPBE", "program": "dft", "in_general": "The crystal is relaxed with density functional theory in a plane-wave PAW code, using revPBE, a GGA functional, with spin. DFT starts from a learned potential's guess (PET-MAD or PET-OMat) where that lies near the starting structure, and from the starting structure too where the guess goes far. A few collinear magnetic orders are tried wherever a moment survives, and the relaxation keeps the starting symmetry unless such an order lowers it. All this is at 0 K, for perfectly ordered crystals, without zero-point energy, spin–orbit coupling, a Hubbard U or long-range dispersion forces.", "caveats": ["The ground state's runs didn't search the filling of the open d or f shell, so a state of lower energy, perhaps with a gap, may have been missed."]}, "caution": "Some of these results are doubtful; see the notes after them.", "structure": {"cell": {"a": 3.596, "c": 24.042}, "sites": [["Fe", "3a", 0, 0, 0], ["Cl", "6c", 0, 0, 0.2755]], "relaxed_in": "revPBE", "starting_structure": "a calculated one from the Materials Project", "before_relaxation": {"space_group": "R-3m", "cell": {"a": 3.526, "c": 18.275}, "sites": [["Fe", "3a", 0, 0, 0], ["Cl", "6c", 0, 0, 0.2579]]}}, "values": {"volume_Å3_per_atom": 29.91, "density_g_per_cm3": 2.35, "formation_energy_eV_per_atom": -0.702, "band_gap_eV": 0.0, "magnetic_order": "ferromagnetic", "net_spin_moment_μB_per_formula_unit": 4.0, "largest_atomic_spin_moment_μB": 3.52}, "notes_on_the_results": {"notes": ["Relaxed FeCl₂: space group R-3m, 3 atoms in the primitive cell, 29.91 Å³ per atom, 2.35 g/cm³", "Neighbours: Fe has 6 Cl at 2.50 Å [FeCl₆ octahedron]. Cl has 3 Fe at 2.50 Å. The shortest Fe–Fe distance is 3.60 Å.", "The strongest bonds, judged by their lengths, form layers, and the shortest contact between those is Cl–Cl at 5.63 Å.", "DFT ends in this structure from a learned potential's guess, which lay near the starting structure.", "Formation energy: −0.702 eV per atom, from ferromagnetic bcc Fe (space group Im-3m) and Cl₂ molecules.", "Magnetism: undecided, since the lowest states are too close to rank with confidence. One has opposed spins and no net moment, and the results here are for another, which is ferromagnetic, with a net moment of 4.00 μB per formula unit (μ₀M = 0.520 T). The moments within atomic spheres, whose radii are about 0.4 of each atom's shortest bond and so grow with it, are Fe 3.52, Cl 0.15 μB.", "This is the lowest state found from 16 collinear starts. On the structure relaxed from parallel spins, rougher runs with fewer k-points give the states these energies in meV per Fe, by the share of Fe–Fe pairs that are opposed: none at 3.60 Å and half at 8.28 Å, 0.0; none at 3.60 Å and all at 8.28 Å, 0.0; parallel, 0; 1/3 at 3.60 Å and 1/6 at 8.28 Å, +39. With the full k-points, and relaxed only where that promised a gain, the best other state lies within 0.1 meV per Fe of it. The list leaves out further states, from +70 up.", "The Fe ions lie on a symmetry axis with their d level partly filled. Uniform strains that split it led to no clearly lower state, but no run started from a Jahn–Teller distortion that alternates from ion to ion. So revPBE could have missed a gap that needs such a distortion, or an order of the orbitals or charges.", "Band gap (revPBE): none, so it is a metal. The density of states at the Fermi level, averaged over about 0.1 eV, is 0.84 per eV per atom. Its spin polarisation is 100%, in favour of the minority spin. It is a half-metal: the majority spin has a gap of 4.25 eV, with the Fermi level 1.19 eV above the gap's lower edge."], "on_the_method": {"caveats": ["Its layers, chains or molecules are all but unbound in this functional, so its volume probably depends on where the relaxation stopped."]}}, "run_times": {"this_calculation": ["revPBE single point, 19 runs: from 1 s (3 atoms, 256 k-points, light settings) to 3.5 min (12 atoms, 64 k-points, spin-polarised, light settings) on 4 vCPUs, summing to 7.7 min.", "revPBE relaxation, 2 runs (3 atoms, spin-polarised): 13 s (512 k-points, 4 steps) and 82 s (578 k-points, 21 steps) on 4 vCPUs (AMD EPYC).", "revPBE relaxation, 3 runs (spin-polarised): from 10 s (3 atoms, 3,136 k-points, 3 steps) to 45 s (12 atoms, 784 k-points, 2 steps) on 16 vCPUs, summing to 81 s.", "revPBE single point with band energies, 2 runs (3 atoms, 3,136 k-points, spin-polarised): 18 s (bands at 14 k-points) and 25 s (bands at 267 k-points) on 4 vCPUs (AMD EPYC).", "Together these used 62 vCPU-minutes."]}}